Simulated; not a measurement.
{"formula": "Sc3TiIr4", "space_group": "P4/mmm", "property": "plasma frequency and Fermi velocity", "method": {"name": "r²SCAN", "program": "The DFT code and BoltzTraP2 26.3.1", "known_error": "In our tests on 28 metals, its plasma frequencies missed the measured ones by 13% in the median and were mostly too high, most of all in the magnets Fe and FeSn, at 1.7 and 2.6 times the measured."}, "notes": ["BoltzTraP2 interpolated the bands from 162 irreducible k-points. The sums over the Fermi surface are at 300 K, without spin–orbit coupling. The plasma frequency is Drude's, unscreened. All electrons are taken to have one mean free path λ, which isn't calculated. Correlations that make electrons heavier are left out."], "structure": {"cell": {"a": 3.089, "c": 13.592}, "sites": [["Sc", "1a", 0, 0, 0], ["Sc", "2g", 0, 0, 0.2507], ["Ti", "1b", 0, 0, 0.5], ["Ir", "2h", 0.5, 0.5, 0.1274], ["Ir", "2h", 0.5, 0.5, 0.3878]], "relaxed_in": "r²SCAN", "starting_structure": "a calculated one from the Alexandria database"}, "values": {"plasma_frequency_eV": 4.39, "rms_fermi_velocity_1e5_m_per_s": 5.52, "resistivity_times_mean_free_path_1e-16_ohm_m2": 15.1, "lowest_plasma_frequency_eV": 2.88, "highest_plasma_frequency_eV": 6.41, "resistivity_times_mean_free_path_along_best_axis_1e-16_ohm_m2": 7.31, "resistivity_times_mean_free_path_along_worst_axis_1e-16_ohm_m2": 32.2}, "ground_state": {"method": "r²SCAN", "program": "dft", "energy_above_hull_meV_per_atom": 20, "magnetic_order": "none"}, "notes_on_the_results": {"notes": ["The plasma frequency is 2.88 eV in the ab plane and 6.41 along c, with a root mean square of 4.39. On their own k-mesh, these sums have 0.39 states per eV and atom at the Fermi level.", "The resistivity times λ is 32.2 × 10⁻¹⁶ Ω m² in the ab plane and 7.31 along c, with a harmonic mean of 15.1."]}, "run_times": {"this_property": ["r²SCAN single point with band energies, 2 runs (8 atoms, 324 k-points): 19 s (bands at 77 k-points) and 24 s (bands at 162 k-points) on 4 vCPUs (AMD EPYC).", "r²SCAN single point with band energies (8 atoms, 324 k-points, bands at 320 k-points): 13 s on 16 vCPUs (AMD EPYC).", "BoltzTraP2, band interpolation and Boltzmann transport, 2 runs (8 atoms, 9 bands): 9 s (77 irreducible k-points) and 10 s (162 irreducible k-points) on 4 vCPUs (AMD EPYC).", "Together these used 7.6 vCPU-minutes."]}}